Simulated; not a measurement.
{"title": "NF₂• taking H from (*C)₂(*CH)CH, on diamond(100)-(2×1), with one H on each dimer atom", "sort": "abstraction by a radical", "process": "chemical etching, by neutral molecules or atoms in a vacuum, with no ions, light or solvent", "equation": "(*C)₂(*CH)CH + NF₂(g) → (*C)₂(*CH)C• + NHF₂(g)", "notation": "A star marks an atom that is bound to the rest of the solid, a dot a dangling bond, and (g) one molecule or atom in the gas.", "surface": "diamond(100)-(2×1), with one H on each dimer atom.", "molecules": ["NF₂, nitrogen difluoride"], "series": [{"series": "A radical takes an atom from the surface (the surface: diamond(100)-(2×1), with one H on each dimer atom; the site: 1; the bond: to H; the atom's end groups: H; the atom's bonds to the solid: 3)", "what_changes": "the etchant", "here": "NF₂"}, {"series": "A radical takes an atom from the surface (the etchant: NF₂; the atom's end groups: H; the atom's bonds to the solid: 3; the kind of bond: an end group's)", "what_changes": "the surface and its site", "here": "diamond(100)-(2×1), with one H on each dimer atom; site 1; (*C)₂(*CH)CH; bond to H"}], "method": {"slab": "The slab was cut from the bulk crystal, with 8 atomic layers and a back of H-ended dimers. The lowest 3 layers and their H are held. For this record DFT relaxed all but the 64 held atoms of the slab's 160 (C₁₂₈H₃₂), in a periodic cell of 10.06 by 10.06 Å at 90° (1.01 nm²) that is 25 Å high. The cell's sides and the held atoms' places were set beforehand, with our DFT code, another plane-wave PAW code.", "dft": "Plane-wave PAW DFT in VASP 6.6.1, with a cutoff of 500 eV, a 2×2 mesh of k-points shifted from Γ by 0.5 and 0.5 of a step, Gaussian smearing of 0.01 eV and a dipole correction. Each gas is one molecule in a box, at the same cutoff. The PAW datasets are VASP's C_GW_new, F_GW_new, H_GW and N_GW_new, whose projectors are applied in real space on slabs. Structures were converged on r²SCAN+rVV10's own forces, to 0.03 eV/Å unless a doubt says otherwise, by our optimiser, in which a learned potential only chooses the next point. Each energy is then a single point from a fresh start, with its total moment held at a whole number. Where a closed shell on a slab had orbitals that polarise easily, or a narrow gap, a start with opposed moments was tried too, and a triplet if that won, if the gap was narrow or, in r²SCAN+rVV10, if one atom had filled and empty levels close together. A molecule with a small gap was tried at other total moments. Other methods began from r²SCAN+rVV10's moments, and on a slab kept an open shell's total. The lowest state is given, and that search can miss a lower one. The values in HSE06-D3(BJ), rev-vdW-DF2 and RPBE are such single points on r²SCAN+rVV10's structures, and not those methods' own minima or saddles. RPBE has no dispersion term, so can put a state that dispersion binds, as it does a large adsorbed molecule, far too high. Short launches in RPBE start each run, seed its spins, and print the charges of r²SCAN+rVV10's orbitals, which they then hold still. Their energies and forces, of which VASP can warn, aren't used. HSE06's exact exchange is on VASP's coarser grid (PRECFOCK = Fast), which by an estimate puts about 1% of such cases off by 0.02 to 0.05 eV, or over 10% of a small value.", "search": "Paths were searched with the potential PET-MAD (PET-MAD-S 1.6, learned from r²SCAN without spin), with D3(BJ) added. From 1 choice of reacting atoms it relaxed 106 poses with the bonds half made, tried to climb from 12 of them to saddles, and drove the bonds from 10 other starts, and found 12 paths, repeats included. 2 of the lowest paths were then tried in DFT. The record gives one that runs downhill from the gas if there is one, and otherwise the lowest, preferring those without side reactions. Each saddle has a negative curvature in DFT, and was followed down on both sides. A lower path, or another reaction altogether, may exist. Any barrier between the gas and the path's start wasn't searched for in DFT. Beside those counts, a second search from 29 new starts, with another learned potential, offered DFT one further path. The path that is given came from it. The lowest product was also sought by a second search, from new starts.", "clusters": "A value “on a cluster” is the slab's in HSE06-D3(BJ), plus the named method's less HSE06-D3(BJ)'s on C4H10F2N, which is cut from each structure around the reacting atoms, with H on its 8 cut bonds. A gas is its own cluster. Those runs are PySCF's, all-electron and scalar-relativistic (X2C), with density fitting and no counterpoise correction. The functionals are in x2c-TZVPPall with added diffuse functions, and the VV10 and rVV10 terms are evaluated on densities that were converged without them. CCSD(T) is on restricted Hartree–Fock orbitals in x2c-TZVPPall, with a frozen core, and without the empty natural orbitals that MP2 and HSE06 hardly fill. MP2 adds those orbitals and the step to x2c-QZVPPall with diffuse functions, without extrapolating. Whatever the cluster leaves out, such as most of a molecule's binding by dispersion, stays the hybrid's. As a test of the cut, the change from r²SCAN+rVV10 to HSE06-D3(BJ) in the barrier differs by 0.02 eV between cluster and slab, or 2% of that value. In six steps of deposition, ωB97M-V's values on a cluster lay a mean 0.07 eV (6%) from its values on the whole slab in our DFT code, mostly binding more, and 0.19 eV (25%) for one adsorption.", "zero_point_terms": "They are harmonic, from the vibrations of 9 atoms at and around the reacting bonds, with all the others held. DFT's are from central differences of 0.03 Å, which soften the turning of an X–H, so that a free H₂'s or HF's reads up to about 200i cm⁻¹. "}, "known_errors": ["For five abstractions of H from silanes and germane by H or Br atoms in the gas, whose measured activation energies are 0.03 to 0.22 eV, r²SCAN+rVV10 and HSE06-D3(BJ) gave no barrier, and CCSD(T) on r²SCAN+rVV10's paths was 67% too low, so all missed our mark. These checks, and any counts of repeated searches, are from calculations in our DFT code, another code. The quickest 26 of 28 steps that were searched afresh in both codes had the same sort of outcome, though in one a search found only a part of the path. Their r²SCAN+rVV10 barriers and other energies differed by a mean 0.018 eV (under 2%), and by at most 0.05 eV but for two reaction energies (0.13 and 0.28 eV), whose searches probably found different products. The other 2 weren't compared.", "In a random 44 steps with a whole barrier, a harder search from another seed moved that by a mean 0.04 eV (3%), and lowered no highest saddle by over 0.05 eV, but in two it found only a barrier 0.3 or 0.5 eV (5 or 48%) higher. Of eight with a partial or stray path, it lowered one by 1.05 eV (75% of those barriers' mean). Of 11 with no barrier, it gave a saddle in one. ", "Energies are electronic ones, extrapolated to no smearing, with no zero-point, thermal or entropy terms and no spin–orbit coupling. They hold for this slab and coverage, and the slab's size wasn't varied for this case."], "doubts": ["Semilocal DFT spreads an unpaired electron too widely, which usually lowers a radical's barriers, and can remove them."], "reacting_bonds": {"mechanism_searched": "The radical takes H from C, and leaves with it.", "site_and_mechanism": "directly", "bonds_to_form": ["N161–H145"], "bonds_to_break": ["C113–H145"]}, "outcome": "One saddle was found on the path. The step's largest rise is from the path's start to the products apart. The path's end is barely a minimum, and would hardly last.", "values": [{"quantity": "barrier", "definition": "The energy of the saddle less that of the path's start.", "eV": {"r²SCAN+rVV10": 0.96, "CCSD(T) on a cluster": 1.18, "HSE06-D3(BJ)": 1.06, "rev-vdW-DF2": 0.89, "RPBE": 1.1, "ωB97M-V on a cluster": 1.15}, "agreement": "The slab's 3 methods with dispersion span 0.17 eV, or 18% of r²SCAN+rVV10's value.", "zero_point_term_to_add_eV": {"r²SCAN+rVV10": -0.08}}, {"quantity": "saddle's energy from the gas", "definition": "The energy of the saddle less that of the reactants apart. It's negative where the saddle lies below the gas's level.", "eV": {"r²SCAN+rVV10": 0.82, "CCSD(T) on a cluster": 1.09, "HSE06-D3(BJ)": 0.96, "rev-vdW-DF2": 0.78, "RPBE": 1.17, "ωB97M-V on a cluster": 1.06}, "agreement": "The slab's 3 methods with dispersion agree on the sign, and span 0.18 eV, or 22% of r²SCAN+rVV10's value. RPBE, without dispersion, has the same sign as r²SCAN+rVV10.", "zero_point_term_to_add_eV": {"r²SCAN+rVV10": -0.07}}, {"quantity": "reverse barrier", "definition": "The energy of the saddle less that of the path's end.", "eV": {"r²SCAN+rVV10": 0.0, "CCSD(T) on a cluster": 0.07, "HSE06-D3(BJ)": 0.03, "rev-vdW-DF2": -0.02, "RPBE": 0.02, "ωB97M-V on a cluster": 0.06}, "agreement": "The slab's 3 methods with dispersion lie on both sides of zero, and span 0.05 eV.", "zero_point_term_to_add_eV": {"r²SCAN+rVV10": -0.06}}, {"quantity": "largest rise", "definition": "Each method's own largest rise from one state to a later one, between the reactants and the products, among the states that it calculated. In r²SCAN+rVV10 it's from the path's start to the products apart.", "eV": {"r²SCAN+rVV10": 1.46, "CCSD(T) on a cluster": 1.43, "HSE06-D3(BJ)": 1.43, "rev-vdW-DF2": 1.43, "RPBE": 1.26, "ωB97M-V on a cluster": 1.43}, "agreement": "The slab's 3 methods with dispersion span 0.03 eV, or 2% of r²SCAN+rVV10's value.", "zero_point_term_to_add_eV": {"r²SCAN+rVV10": 0.01}}, {"quantity": "adsorption energy", "definition": "The energy of the path's start less that of the reactants apart. It's negative where the gas binds, before it reacts. Only places near the reacting sites were searched.", "eV": {"r²SCAN+rVV10": -0.14, "CCSD(T) on a cluster": -0.09, "HSE06-D3(BJ)": -0.09, "rev-vdW-DF2": -0.12, "RPBE": 0.07, "ωB97M-V on a cluster": -0.09}, "agreement": "The slab's 3 methods with dispersion agree on the sign, and span 0.05 eV, or 36% of r²SCAN+rVV10's value. RPBE, without dispersion, has the opposite sign to r²SCAN+rVV10.", "zero_point_term_to_add_eV": {"r²SCAN+rVV10": 0.01}}, {"quantity": "reaction energy", "definition": "The energy of the products apart less that of the reactants apart. It's negative where the step releases energy. The surface after was relaxed from this path's end, and may not be in its lowest form.", "eV": {"r²SCAN+rVV10": 1.32, "CCSD(T) on a cluster": 1.34, "HSE06-D3(BJ)": 1.33, "rev-vdW-DF2": 1.31, "RPBE": 1.26, "ωB97M-V on a cluster": 1.34}, "agreement": "The slab's 3 methods with dispersion agree on the sign, and span 0.02 eV, or 2% of r²SCAN+rVV10's value. RPBE, without dispersion, has the same sign as r²SCAN+rVV10.", "zero_point_term_to_add_eV": {"r²SCAN+rVV10": 0.03}}, {"quantity": "reaction energy before anything leaves", "definition": "The energy of the path's end less that of the reactants apart.", "eV": {"r²SCAN+rVV10": 0.82, "CCSD(T) on a cluster": 1.02, "HSE06-D3(BJ)": 0.93, "rev-vdW-DF2": 0.79, "RPBE": 1.15, "ωB97M-V on a cluster": 0.99}, "agreement": "The slab's 3 methods with dispersion agree on the sign, and span 0.14 eV, or 17% of r²SCAN+rVV10's value. RPBE, without dispersion, has the same sign as r²SCAN+rVV10.", "zero_point_term_to_add_eV": {"r²SCAN+rVV10": -0.01}}, {"quantity": "desorption energy of what leaves", "definition": "The energy of the products apart less that of the path's end. It includes the surface's relaxation afterwards, and no barrier to it was searched for.", "eV": {"r²SCAN+rVV10": 0.5, "CCSD(T) on a cluster": 0.32, "HSE06-D3(BJ)": 0.4, "rev-vdW-DF2": 0.52, "RPBE": 0.11, "ωB97M-V on a cluster": 0.35}, "agreement": "The slab's 3 methods with dispersion agree on the sign, and span 0.12 eV, or 24% of r²SCAN+rVV10's value. RPBE, without dispersion, has the same sign as r²SCAN+rVV10.", "zero_point_term_to_add_eV": {"r²SCAN+rVV10": 0.04}}], "rate_constants": {"about": "log₁₀ of rates in s⁻¹ over one saddle at one site, by harmonic transition-state theory. Each takes its method's energies, and r²SCAN+rVV10's quantum vibrations of the atoms that the zero-point terms cover, with those under 50 cm⁻¹ raised to that. The spread is that of the methods with dispersion. It isn't the whole error, since tunnelling, other paths, anharmonic motion and the other atoms' entropy are left out. None is given where a barrier is too low for the theory, or from a molecule that the method binds by under 3kT. They haven't been checked against measurements, and aren't rates of growth or etching.", "tables": [{"of": "From the gas over the saddle. It's for a free site and an ideal gas at 1 Torr, and holds while adsorbed molecules mostly desorb again. None is given where they would mostly fill the site. The products lie above this saddle, so the whole step can be far slower.", "rates": [{"celsius": 25, "log10_per_second": {"r²SCAN+rVV10": -11.1, "CCSD(T) on a cluster": -15.6, "HSE06-D3(BJ)": -13.5, "rev-vdW-DF2": -10.3, "RPBE": -16.9, "ωB97M-V on a cluster": -15.1}, "spread_in_decades": 5.3}, {"celsius": 250, "log10_per_second": {"r²SCAN+rVV10": -5.3, "CCSD(T) on a cluster": -7.9, "HSE06-D3(BJ)": -6.7, "rev-vdW-DF2": -4.9, "RPBE": -8.6, "ωB97M-V on a cluster": -7.6}, "spread_in_decades": 3.0}, {"celsius": 600, "log10_per_second": {"r²SCAN+rVV10": -2.0, "CCSD(T) on a cluster": -3.6, "HSE06-D3(BJ)": -2.9, "rev-vdW-DF2": -1.8, "RPBE": -4.0, "ωB97M-V on a cluster": -3.4}, "spread_in_decades": 1.8}]}, {"of": "From the path's start over the saddle. The molecule can desorb instead, so this doesn't rank gases by how readily they react. The products lie above this saddle, so the whole step can be far slower.", "rates": [{"celsius": 25, "log10_per_second": {"r²SCAN+rVV10": -3.1, "CCSD(T) on a cluster": -6.9, "HSE06-D3(BJ)": -4.8, "rev-vdW-DF2": -2.0, "RPBE": null, "ωB97M-V on a cluster": -6.4}, "spread_in_decades": 4.9}]}]}, "notes": ["A separate search over sites and conformers found no product of this equation alone that lies more than 0.05 eV below this path's."], "states": {"about": "All of these are r²SCAN+rVV10's, unless a key names another method. An atom's number is its place in the cell, and a bonded neighbour is any atom within about 1.3 times the sum of the covalent radii, which at a saddle can be a mere contact. Energies count from the surface before the step, with any arriving gas far away. An imaginary wavenumber is from DFT's curvature along a direction that the optimiser's model gave, so its size is roughly a lower limit. Stiff vibrations are the harmonic ones above 1300 cm⁻¹, of the atoms around the reacting bonds alone. An atom's moment is that within its Voronoi cell. A slab's gap and edges are those of the whole thin slab at its k-points, surface states and underside included, so they aren't the material's own. Those points omit Γ, so they can overstate even the slab's gap, and serve only to compare states. Where a molecule has no bound empty level, its LUMO is a state of its box. The dipole is the whole cell's, and is positive where its positive end is on top. Bader's charges are from VASP's smooth valence density, in basins that critic2 found, and in tests lay up to 0.23 e from those of our DFT code (about 6% of Si's, and 10% of H's). ", "in_order": [{"state": "the surface before the step", "is": "a minimum", "lengths_Å": {"C113–H145": 1.1}, "stiff_vibrations_per_cm": [3018, 3030], "bonded_neighbours_Å": {"C113": "H145 1.10, C98 1.54, C102 1.54, C116 1.62", "H145": "C113 1.10"}, "bader_charges_e": {"C113": 0.03, "H145": -0.04}, "gap_eV": {"r²SCAN+rVV10": 4.36, "HSE06-D3(BJ)": 4.62}, "band_edges_from_the_vacuum_eV": {"r²SCAN+rVV10": {"highest_filled": -4.66, "lowest_empty": -0.3}, "HSE06-D3(BJ)": {"highest_filled": -5.11, "lowest_empty": -0.49}}, "dipole_e_Å": 0.0}, {"state": "the arriving gas", "is": "a molecule of NF₂", "bonded_neighbours_Å": {"N161": "F162 1.36, F163 1.36"}, "bader_charges_e": {"N161": 0.64}, "moments_muB": {"molecule": 1.0, "N161": 0.79}, "homo_lumo_gap_eV": {"r²SCAN+rVV10": 3.42, "HSE06-D3(BJ)": 5.02}}, {"state": "the path's start", "is": "a minimum", "energy_eV": -0.14, "lengths_Å": {"N161–H145": 2.49, "C113–H145": 1.1}, "stiff_vibrations_per_cm": [3021, 3049], "bonded_neighbours_Å": {"C113": "H145 1.10, C102 1.54, C98 1.54, C116 1.62", "H145": "C113 1.10", "N161": "F163 1.36, F162 1.36"}, "bader_charges_e": {"C113": 0.04, "H145": -0.04, "N161": 0.62, "sum over the atoms from the gas": -0.02}, "moments_muB": {"cell": 1.0, "N161": 0.78}, "gap_eV": {"r²SCAN+rVV10": 0.63, "HSE06-D3(BJ)": 1.51}, "dipole_e_Å": -0.02}, {"state": "the saddle", "is": "a saddle", "energy_eV": 0.82, "lengths_Å": {"N161–H145": 1.13, "C113–H145": 1.6}, "angles_deg": {"C113–H145–N161": 174}, "imaginary_wavenumber_per_cm": 255, "stiff_vibrations_per_cm": [1342, 1442, 1523, 3034], "bonded_neighbours_Å": {"C113": "C98 1.51, C102 1.51, C116 1.60", "H145": "N161 1.13", "N161": "H145 1.13, F163 1.41, F162 1.41"}, "bader_charges_e": {"C113": -0.14, "H145": 0.39, "N161": 0.24}, "moments_muB": {"cell": 1.0, "C113": 0.47, "N161": 0.19}, "gap_eV": {"r²SCAN+rVV10": 1.7, "HSE06-D3(BJ)": 2.52}, "dipole_e_Å": -0.45}, {"state": "the path's end", "is": "a minimum", "energy_eV": 0.82, "lengths_Å": {"N161–H145": 1.09, "C113–H145": 1.73}, "stiff_vibrations_per_cm": [1406, 1509, 2143, 3033], "bonded_neighbours_Å": {"C113": "C98 1.51, C102 1.51, C116 1.59", "H145": "N161 1.09", "N161": "H145 1.09, F163 1.41, F162 1.41"}, "bader_charges_e": {"C113": -0.13, "H145": 0.43, "N161": 0.21}, "moments_muB": {"cell": 1.0, "C113": 0.53, "N161": 0.13, "H145": 0.11}, "gap_eV": {"r²SCAN+rVV10": 1.87, "HSE06-D3(BJ)": 2.66}, "dipole_e_Å": -0.47}, {"state": "the surface after the step", "is": "a minimum", "stiff_vibrations_per_cm": [3019], "bonded_neighbours_Å": {"C113": "C98 1.50, C102 1.51, C116 1.59"}, "bader_charges_e": {"C113": -0.09}, "moments_muB": {"cell": 1.0, "C113": 0.76}, "gap_eV": {"r²SCAN+rVV10": 2.6, "HSE06-D3(BJ)": 3.32}, "band_edges_from_the_vacuum_eV": {"r²SCAN+rVV10": {"highest_filled": -4.33, "lowest_empty": -1.73}, "HSE06-D3(BJ)": {"highest_filled": -4.78, "lowest_empty": -1.46}}, "dipole_e_Å": -0.08}, {"state": "the leaving gas", "is": "a molecule of NHF₂", "lengths_Å": {"N161–H145": 1.03}, "stiff_vibrations_per_cm": [1341, 1454, 3307], "bonded_neighbours_Å": {"H145": "N161 1.03", "N161": "H145 1.03, F163 1.40, F162 1.40"}, "bader_charges_e": {"H145": 0.46, "N161": 0.22}, "homo_lumo_gap_eV": {"r²SCAN+rVV10": 6.85, "HSE06-D3(BJ)": 8.14}}]}, "structures": {"about": "Positions in Å of the reacting groups and the atoms that hold them, with the vacuum along +z. The minima and saddles are r²SCAN+rVV10's. The slab is periodic in its plane, so two bonded atoms may be printed a cell apart.", "the path's start": "C98 6.29 8.74 12.31; C102 8.80 8.74 12.31; C113 7.55 8.38 13.11; C116 7.55 6.76 13.10; H145 7.55 8.81 14.12; N161 7.47 9.44 16.53; F162 6.12 9.58 16.47; F163 7.63 8.10 16.69", "the saddle": "C98 6.29 8.75 12.32; C102 8.81 8.75 12.32; C113 7.55 8.35 13.04; C116 7.55 6.75 13.10; H145 7.69 8.94 14.52; N161 7.88 9.28 15.59; F162 6.56 9.55 16.00; F163 8.13 8.03 16.18", "the path's end": "C98 6.29 8.75 12.32; C102 8.81 8.75 12.32; C113 7.55 8.35 13.04; C116 7.55 6.75 13.10; H145 7.70 8.96 14.65; N161 7.86 9.26 15.69; F162 6.53 9.55 16.06; F163 8.07 7.98 16.25"}, "run_times": ["search for the step's paths with the learned potential PET-MAD and D3(BJ) (163 atoms): 2,018 s on 16 vCPUs (Intel Xeon).", "starts for a second search with the learned potential PET-MAD and D3(BJ) (163 atoms): 299 s on 8 vCPUs (AMD EPYC).", "searches for saddles and their ends with a learned potential, and not DFT (163 atoms): 48 s on one shared H100.", "single points on a second search's paths with the learned potential PET-MAD and D3(BJ) (163 atoms): 42 s on 4 vCPUs (Intel Xeon).", "search for the lowest product with the learned potential PET-MAD and D3(BJ) (163 atoms): 223 s on 16 vCPUs (AMD EPYC).", "first guesses at the step's saddles with the learned potential PET-MAD and D3(BJ) (163 atoms): 435 s on 16 vCPUs (AMD EPYC).", "relaxations with a learned potential, and not DFT (159 atoms): 8 s on one shared H100.", "checks of the proposed structures with the learned potential PET-MAD and D3(BJ) (163 atoms): 80 s on 8 vCPUs (AMD EPYC).", "single points of a molecule or a capped cluster in HSE06-D3(BJ), ωB97M-V, r²SCAN+rVV10, in a triple-zeta basis, in PySCF, 7 runs (3 to 17 atoms): 18 to 203 s each on 8 vCPUs (AMD EPYC, Intel Xeon).", "CCSD(T) of a molecule or a capped cluster in a triple-zeta basis, with MP2 in a quadruple-zeta one, in PySCF, 4 runs (3 to 14 atoms): 16 to 111 s each on 8 vCPUs (AMD EPYC, Intel Xeon).", "CCSD(T) of a molecule or a capped cluster in a triple-zeta basis, with MP2 in a quadruple-zeta one, in PySCF, 3 runs (17 atoms): 1,378 to 1,407 s each on 16 vCPUs (AMD EPYC, Intel Xeon)."]}